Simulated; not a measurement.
{"formula": "HfAu", "space_group": "P4/nmm", "property": "plasma frequency and Fermi velocity", "method": {"name": "r²SCAN", "program": "The DFT code and BoltzTraP2 26.3.1", "known_error": "In our tests on 28 metals, its plasma frequencies missed the measured ones by 13% in the median and were mostly too high, most of all in the magnets Fe and FeSn, at 1.7 and 2.6 times the measured."}, "notes": ["BoltzTraP2 interpolated the bands from 252 irreducible k-points. The sums over the Fermi surface are at 300 K, without spin–orbit coupling. The plasma frequency is Drude's, unscreened. All electrons are taken to have one mean free path λ, which isn't calculated. Correlations that make electrons heavier are left out."], "structure": {"origin_choice": 2, "cell": {"a": 3.491, "c": 6.33}, "sites": [["Hf", "2c", 0.25, 0.25, 0.1485], ["Au", "2c", 0.25, 0.25, 0.6278]], "relaxed_in": "r²SCAN", "starting_structure": "a calculated one from the Materials Project"}, "values": {"plasma_frequency_eV": 4.48, "rms_fermi_velocity_1e5_m_per_s": 5.66, "resistivity_times_mean_free_path_1e-16_ohm_m2": 14.8, "lowest_plasma_frequency_eV": 3.71, "highest_plasma_frequency_eV": 4.82, "resistivity_times_mean_free_path_along_best_axis_1e-16_ohm_m2": 12.5, "resistivity_times_mean_free_path_along_worst_axis_1e-16_ohm_m2": 22.9}, "ground_state": {"method": "r²SCAN", "program": "dft", "energy_above_hull_meV_per_atom": 0, "magnetic_order": "none"}, "notes_on_the_results": {"notes": ["The plasma frequency is 4.82 eV in the ab plane and 3.71 along c, with a root mean square of 4.48.", "The resistivity times λ is 12.5 × 10⁻¹⁶ Ω m² in the ab plane and 22.9 along c, with a harmonic mean of 14.8."]}, "run_times": {"this_property": ["r²SCAN single point with band energies, 3 runs (4 atoms, 576 k-points): from 6 s (bands at 105 k-points) to 26 s (bands at 252 k-points) on 4 vCPUs (AMD EPYC), summing to 42 s.", "BoltzTraP2, band interpolation and Boltzmann transport, 2 runs (4 atoms, 2 bands): 5 s (105 irreducible k-points) and 5 s (252 irreducible k-points) on 4 vCPUs (Intel Xeon).", "Together these used 3.5 vCPU-minutes."]}}